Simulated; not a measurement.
{"formula": "ZnBeSe2", "space_group": "Pna2_1", "property": "electric field gradients and quadrupole couplings", "method": {"name": "r²SCAN", "program": "dft", "known_error": "In our tests on 74 crystals, 83 quadrupole couplings of various elements lay typically 10% from the measured ones, and within 25% four times in five, though small ones can be far off."}, "notes": ["The gradients are for atoms at rest. Vzz is the tensor's principal value of largest size. A coupling is the size of eQVzz/h, for the isotope's tabulated quadrupole moment Q (Stone, IAEA, INDC(NDS)-0833, 2021). A site's number counts its element's sites in the structure's order.", "The remaining notes are on the crystal's structure and ground state.", "The gap in r²SCAN is typically 20 to 30% too narrow, by our tests."], "structure": {"cell": {"a": 6.584, "b": 7.651, "c": 6.283}, "sites": [["Zn", "4a", 0.0872, 0.1239, 0], ["Be", "4a", 0.0776, 0.6255, 0.0015], ["Se", "4a", 0.0683, 0.6108, 0.6435], ["Se", "4a", 0.0976, 0.1392, 0.6108]], "relaxed_in": "r²SCAN", "starting_structure": "a calculated one from the Alexandria database"}, "values": {"sites": {"Zn": {"Vzz_1e21_V_per_m2": 0.43, "asymmetry": 0.74, "Vzz_axis": "at 48° to its shortest bond (to Se)", "isotope": "67Zn", "quadrupole_coupling_size_MHz": 1.26, "highest_NQR_line_MHz": 0.349}, "Be": {"Vzz_1e21_V_per_m2": 0.024, "asymmetry": 0.26, "isotope": "9Be", "quadrupole_coupling_size_MHz": 0.03, "highest_NQR_line_MHz": 0.015}, "Se1": {"Vzz_1e21_V_per_m2": -1.73, "asymmetry": 0.47}, "Se2": {"Vzz_1e21_V_per_m2": -2.18, "asymmetry": 0.65}}}, "ground_state": {"method": "r²SCAN", "program": "dft", "energy_above_hull_meV_per_atom": 13, "magnetic_order": "none"}, "run_times": {"this_property": ["r²SCAN single point with electric field gradients (16 atoms, 120 k-points): 21 s on 4 vCPUs (AMD EPYC)."]}}